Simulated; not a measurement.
{"formula": "Rb2CuCl4", "space_group": "Cmce", "property": "the elastic constants, and the bulk, shear and Young's moduli", "method": {"name": "small strains, starting from the crystal as relaxed in optB88-vdW", "program": "VASP 6.6.1", "run_in": "optB88-vdW", "as_run": ["VASP strained the relaxed crystal, in optB88-vdW."], "in_general": "The cell is strained slightly along each independent direction, its atoms are relaxed, and the elastic constants are read from the stresses, in the ground state's own method and magnetic order. The moduli are Hill's means for a dense polycrystal at 0 K. They say how a perfect crystal gives at first, and nothing of when it yields or breaks. Our DFT code, VASP or ABINIT gives the forces and stresses, and our own scripts fit the constants to them. Outside our DFT code they also relax the atoms, and they correct VASP's stress for its cutoff.", "caveats": ["The ground state's runs didn't search the filling of the open d or f shell, so a state of lower energy, perhaps with a gap, may have been missed."]}, "notes": ["VASP strained the relaxed crystal, in optB88-vdW."], "caution": "Some of these results are doubtful; see the notes after them.", "values": {"bulk_modulus_in_GPa": 20, "shear_modulus_in_GPa": 8, "Young's_modulus_in_GPa": 22}, "structure": {"cell": {"a": 15.714, "b": 7.07, "c": 7.071}, "sites": [["Rb", "8d", 0.3604, 0, 0], ["Cu", "4a", 0, 0, 0], ["Cl", "8d", 0.153, 0, 0], ["Cl", "8f", 0, 0.2298, 0.2298]], "relaxed_in": "optB88-vdW", "starting_structure": "a measured one from the Crystallography Open Database"}, "notes_on_the_results": {"notes": ["Elastic constants in GPa (atoms relaxed under strains of about 2%, x along a and y in the plane of a and b): C₁₁ = 47.0, C₁₂ = 13.4, C₁₃ = 13.4, C₂₂ = 31.9, C₂₃ = 8.6, C₃₃ = 31.4, C₄₄ = 14.5, C₅₅ = 4.2, C₆₆ = 4.1.", "A polycrystal, by Hill's mean: bulk modulus 19.5 GPa, shear modulus 8.3 GPa, Young's modulus 21.8 GPa, Poisson's ratio 0.31. The crystal is so anisotropic that the mean is only a rough guide, since Reuss's and Voigt's bounds put the shear modulus between 7.0 and 9.6 GPa.", "A strain moves atoms by up to 0.07 Å, so a constant may depend on the strain's size."]}, "run_times": {"this_calculation": ["The learned potential PET-OMat, finite-difference Hessian to precondition DFT's relaxation, 7 runs (14 atoms): 12 to 13 s each on 4 vCPUs (AMD EPYC), summing to 90 s.", "VASP, optB88-vdW relaxation in a fixed cell for the elastic constants, 7 runs (14 atoms, 8×8×8 k-mesh, spin-polarised): from 29 min (2 steps) to 1.9 h (4 steps) on 16 vCPUs, summing to 7.8 h.", "VASP, optB88-vdW single point for the elastic constants (14 atoms, 8×8×8 k-mesh, spin-polarised): 14 min on 16 vCPUs (Intel Xeon).", "Together these used 128 vCPU-hours."]}}